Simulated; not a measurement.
{"series": "A molecule breaks one of a surface atom's bonds (the etchant: HCl; the surface: β-Si₃N₄(0001) with 6.0 Cl and 6.0 NH per nm²; the site: 1; the bond: to *N (a back bond); the atom's end groups: Cl; the atom's bonds to the solid: 3)", "what_changes": "the proton's relay", "about": "These values are gathered from the members' own records, and the series may have further members that aren't given here. A pair of members is compared in the methods that have both. The methods disagree on it if two put it in opposite orders, each by more than any stated margin, and it's otherwise too close to tell if one is within that margin. Signs are counted likewise. A percentage is null where the mean size is within the margin. Agreement between methods doesn't show that they're right.", "quantities": [{"quantity": "the adsorption energy, in eV", "methods_and_checks": ["Plane-wave PAW DFT on slabs in VASP 6.6.1, with no zero-point terms. A learned potential proposed the structures, r²SCAN+rVV10 converged them, and any other method is a single point on those. Where 17 saddles from the same search were set against experiments, mostly for small molecules on silicon and metals, r²SCAN+rVV10's energy from the gas was off by 0.38 eV on average (70% of their mean size), and too low in 16. Against seven measured activation energies of eliminations from silanes, halodisilanes and germanes in the gas, r²SCAN+rVV10 with zero-point terms was off by 0.18 eV on average (8%), and missed our mark on the changes between like reactions (0.28 eV off, or about 100% of their mean size). On those molecules ωB97M-V (7%) and CCSD(T) (5%) met our marks. The highest step of one atom's removal didn't predict the measured activation energies of eight whole etches of Si and SiO₂, and missed our mark. Three of those, all by halogens or their atoms, had a stage for which no path to a stable product was found, and the other five were off by 0.8 eV on average (about 80%). These checks, and any counts of repeated searches, are from calculations in our DFT code, another code. The quickest 26 of 28 steps that were searched afresh in both codes had the same sort of outcome, though in one a search found only a part of the path. Their r²SCAN+rVV10 barriers and other energies differed by a mean 0.018 eV (under 2%), and by at most 0.05 eV but for two reaction energies (0.13 and 0.28 eV), whose searches probably found different products. The other 2 weren't compared. RPBE has no dispersion term, so can put a state that dispersion binds, as it does a large adsorbed molecule, far too high. The methods' agreement is therefore also counted without it. A value “on a cluster” is a hybrid's on the slab, corrected to the named method on a cluster that is cut from it, and so isn't independent of that hybrid's."], "members": [{"member": "H₂O", "note": "Its own record lists a doubt. Its path starts with one bond already parted, for which no saddle was located.", "r²SCAN+rVV10": -0.61, "CCSD(T) on a cluster": -0.47, "HSE06-D3(BJ)": -0.59, "rev-vdW-DF2": -0.57, "RPBE": -0.12, "ωB97M-V on a cluster": -0.51}, {"member": "none", "note": "Its own record lists a doubt. Its path starts with one bond already parted, for which no saddle was located.", "r²SCAN+rVV10": -0.16, "HSE06-D3(BJ)": -0.18, "rev-vdW-DF2": -0.16, "RPBE": 0.03, "ωB97M-V on a cluster": -0.15}], "agreement": {"margin": 0.03, "all methods but CCSD(T) on a cluster and RPBE and ωB97M-V on a cluster": {"on_each_member's_sign": {"agree": 2, "disagree": 0}, "on_each_pair's_order": {"agree": 1, "disagree": 0}}, "all methods": {"on_each_member's_sign": {"agree": 1, "disagree": 0, "too_close_to_tell": 1}, "on_each_pair's_order": {"agree": 1, "disagree": 0}}, "HSE06-D3(BJ) against r²SCAN+rVV10": {"on_each_member's_sign": {"agree": 2, "disagree": 0}, "on_each_pair's_order": {"agree": 1, "disagree": 0}, "mean_difference": 0.0, "mean_absolute_difference_as_percent_of_the_mean_size": 5.2, "mean_absolute_difference_in_changes_between_members_as_percent_of_their_mean_size": 8.9}, "rev-vdW-DF2 against r²SCAN+rVV10": {"on_each_member's_sign": {"agree": 2, "disagree": 0}, "on_each_pair's_order": {"agree": 1, "disagree": 0}, "mean_difference": 0.02, "mean_absolute_difference_as_percent_of_the_mean_size": 5.2, "mean_absolute_difference_in_changes_between_members_as_percent_of_their_mean_size": 8.9}, "RPBE against r²SCAN+rVV10": {"on_each_member's_sign": {"agree": 1, "disagree": 0, "too_close_to_tell": 1}, "on_each_pair's_order": {"agree": 1, "disagree": 0}, "mean_difference": 0.34, "mean_absolute_difference_as_percent_of_the_mean_size": 88.3, "mean_absolute_difference_in_changes_between_members_as_percent_of_their_mean_size": 66.7}, "ωB97M-V on a cluster against r²SCAN+rVV10": {"on_each_member's_sign": {"agree": 2, "disagree": 0}, "on_each_pair's_order": {"agree": 1, "disagree": 0}, "mean_difference": 0.055, "mean_absolute_difference_as_percent_of_the_mean_size": 14.3, "mean_absolute_difference_in_changes_between_members_as_percent_of_their_mean_size": 20.0}}}, {"quantity": "the reaction energy, in eV", "methods_and_checks": ["Plane-wave PAW DFT on slabs in VASP 6.6.1, with no zero-point terms. A learned potential proposed the structures, r²SCAN+rVV10 converged them, and any other method is a single point on those. Where 17 saddles from the same search were set against experiments, mostly for small molecules on silicon and metals, r²SCAN+rVV10's energy from the gas was off by 0.38 eV on average (70% of their mean size), and too low in 16. Against seven measured activation energies of eliminations from silanes, halodisilanes and germanes in the gas, r²SCAN+rVV10 with zero-point terms was off by 0.18 eV on average (8%), and missed our mark on the changes between like reactions (0.28 eV off, or about 100% of their mean size). On those molecules ωB97M-V (7%) and CCSD(T) (5%) met our marks. The highest step of one atom's removal didn't predict the measured activation energies of eight whole etches of Si and SiO₂, and missed our mark. Three of those, all by halogens or their atoms, had a stage for which no path to a stable product was found, and the other five were off by 0.8 eV on average (about 80%). These checks, and any counts of repeated searches, are from calculations in our DFT code, another code. The quickest 26 of 28 steps that were searched afresh in both codes had the same sort of outcome, though in one a search found only a part of the path. Their r²SCAN+rVV10 barriers and other energies differed by a mean 0.018 eV (under 2%), and by at most 0.05 eV but for two reaction energies (0.13 and 0.28 eV), whose searches probably found different products. The other 2 weren't compared. RPBE has no dispersion term, so can put a state that dispersion binds, as it does a large adsorbed molecule, far too high. The methods' agreement is therefore also counted without it. A value “on a cluster” is a hybrid's on the slab, corrected to the named method on a cluster that is cut from it, and so isn't independent of that hybrid's. A relay comes back unchanged, so it can't change this energy. Any differences here only show which forms of the surface and the product each case's search found."], "members": [{"member": "H₂O", "note": "Its own record lists a doubt. It's to the lowest product found, which is at another bond or site than the path.", "r²SCAN+rVV10": 0.95, "HSE06-D3(BJ)": 1.02, "rev-vdW-DF2": 0.93, "RPBE": 1.39}, {"member": "none", "note": "Its own record lists a doubt. It's to the lowest product found, which is at another bond or site than the path. The path's own is +2.56 eV in r²SCAN+rVV10.", "r²SCAN+rVV10": 0.95, "HSE06-D3(BJ)": 1.01, "rev-vdW-DF2": 0.93, "RPBE": 1.39}], "agreement": {"margin": 0.03, "all methods but RPBE": {"on_each_member's_sign": {"agree": 2, "disagree": 0}, "on_each_pair's_order": {"agree": 0, "disagree": 0, "too_close_to_tell": 1}}, "all methods": {"on_each_member's_sign": {"agree": 2, "disagree": 0}, "on_each_pair's_order": {"agree": 0, "disagree": 0, "too_close_to_tell": 1}}, "HSE06-D3(BJ) against r²SCAN+rVV10": {"on_each_member's_sign": {"agree": 2, "disagree": 0}, "on_each_pair's_order": {"agree": 0, "disagree": 0, "too_close_to_tell": 1}, "mean_difference": 0.065, "mean_absolute_difference_as_percent_of_the_mean_size": 6.8, "mean_absolute_difference_in_changes_between_members_as_percent_of_their_mean_size": null}, "rev-vdW-DF2 against r²SCAN+rVV10": {"on_each_member's_sign": {"agree": 2, "disagree": 0}, "on_each_pair's_order": {"agree": 0, "disagree": 0, "too_close_to_tell": 1}, "mean_difference": -0.02, "mean_absolute_difference_as_percent_of_the_mean_size": 2.1, "mean_absolute_difference_in_changes_between_members_as_percent_of_their_mean_size": null}, "RPBE against r²SCAN+rVV10": {"on_each_member's_sign": {"agree": 2, "disagree": 0}, "on_each_pair's_order": {"agree": 0, "disagree": 0, "too_close_to_tell": 1}, "mean_difference": 0.44, "mean_absolute_difference_as_percent_of_the_mean_size": 46.3, "mean_absolute_difference_in_changes_between_members_as_percent_of_their_mean_size": null}}}]}